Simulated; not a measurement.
{"formula": "NbCrGe", "space_group": "Pnma", "property": "Bader charges", "method": {"name": "r²SCAN, with Bader's analysis of the density", "program": "our DFT code", "known_error": "In our tests on over 100 crystals, our DFT code's and VASP's mean charges of an element differed by 0.01 e in the median, and by about 0.3 e at most, in perchlorates, where our DFT code's match a calculation with all the electrons."}, "notes": ["A Bader charge is not an oxidation state: in a salt it's usually smaller, and in an alloy it also counts how the atoms share the space.", "Our own script averages the atoms' charges, and gives any maximum of the density on a bond between two like atoms of a non-metal or metalloid to those atoms.", "Electrons between the atoms, as in an electride, count as an atom's unless the density has a maximum there.", "The remaining notes are on the crystal's structure and ground state.", "r²SCAN can give a metal moments that are too large, or that the real one lacks, and can choose the wrong order.", "r²SCAN's large moments on Cr made several metals' volumes over 5% too large in our tests."], "values": {"mean_charges_e": {"Nb": 0.92, "Cr": 0.44, "Ge": -1.36}, "mean_basin_volumes_Å3": {"Nb": 15.7, "Cr": 12.2, "Ge": 18.6}}, "structure": {"cell": {"a": 6.4, "b": 3.755, "c": 7.74}, "sites": [["Nb", "4c", 0.0358, 0.25, 0.1738], ["Cr", "4c", 0.1364, 0.25, 0.5553], ["Ge", "4c", 0.2551, 0.25, 0.8641]], "relaxed_in": "r²SCAN", "starting_structure": "a calculated one from the Alexandria database"}, "ground_state": {"method": "r²SCAN", "program": "our DFT code", "energy_above_hull_meV_per_atom": 0, "magnetic_order": "antiferromagnetic"}, "run_times": {"this_property": ["Our DFT code, r²SCAN single point with Bader charges (12 atoms, 480 k-points, spin-polarised): 97 s on 16 vCPUs (Intel Xeon)."]}}